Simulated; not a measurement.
{"formula": "SnSe", "space_group": "Pnma", "property": "relaxed structure and ground state", "method": {"name": "PBE+D3", "program": "dft", "in_general": "The crystal is relaxed with density functional theory in a plane-wave PAW code, using PBE+D3, with spin. That is PBE, a GGA functional, with the D3(BJ) correction for dispersion forces. DFT starts from a learned potential's guess (PET-MAD or PET-OMat) where that lies near the starting structure, and from the starting structure too where the guess goes far. A few collinear magnetic orders are tried wherever a moment survives, and the relaxation keeps the starting symmetry unless such an order lowers it. All this is at 0 K, for perfectly ordered crystals, without zero-point energy, spin–orbit coupling or a Hubbard U."}, "structure": {"cell": {"a": 11.491, "b": 4.17, "c": 4.382}, "sites": [["Sn", "4c", 0.1179, 0.25, 0.0946], ["Se", "4c", 0.3571, 0.25, 0.023]], "relaxed_in": "PBE+D3", "starting_structure": "a calculated one from the Materials Project", "before_relaxation": {"space_group": "Pnma", "cell": {"a": 11.664, "b": 4.126, "c": 4.701}, "sites": [["Sn", "4c", 0.1188, 0.25, 0.1234], ["Se", "4c", 0.3514, 0.25, 0.0092]]}}, "values": {"volume_Å3_per_atom": 26.24, "density_g_per_cm3": 6.25, "formation_energy_eV_per_atom": -0.462, "band_gap_eV": 0.44, "least_direct_gap_eV": 0.53, "magnetic_order": "none"}, "notes_on_the_results": {"notes": ["Relaxed SnSe: space group Pnma, 8 atoms in the primitive cell, 26.24 Å³ per atom, 6.25 g/cm³", "Neighbours: Sn has 6 Se (3 at 2.77 to 2.82 and 3 at 3.27 to 3.43 Å) and 2 Sn at 3.52 Å [1 more Se at 4.04 Å]. Se has 6 Sn (3 at 2.77 to 2.82 and 3 at 3.27 to 3.43 Å).", "The strongest bonds, judged by their lengths, form layers, and the shortest contact between those is Sn–Se at 3.43 Å.", "Formation energy: −0.462 eV per atom, from white Sn (space group I4_1/amd; PBE+D3 puts this form 49 meV per atom lower than grey Sn) and trigonal Se (space group P3_121).", "Magnetism: no moments survive from a start with parallel spins.", "Band gap (PBE+D3): 0.44 eV, indirect, from a point near k = (0, 0, 0.36) to a point near k = (0.01, 0.33, 0). The least direct gap is 0.53 eV, at a point near k = (0, 0.32, 0). Here k is in the reciprocal axes of the conventional cell."]}, "run_times": {"this_calculation": ["PBE+D3 single point (8 atoms, 40 k-points, spin-polarised): 21 s on 4 vCPUs (Intel Xeon).", "PBE+D3 relaxation, 3 runs (8 atoms): from 23 s (100 k-points, 8 steps) to 2.1 min (80 k-points, 10 steps) on 4 vCPUs, summing to 3.1 min.", "PBE+D3 single point with band energies, 5 runs (8 atoms, 100 k-points): from 5 s (bands at 31 k-points) to 15 s (bands at 13 k-points) on 4 vCPUs, summing to 57 s.", "s-dftd3, D3 dispersion energies at several volumes (8 atoms): 1 s on 4 vCPUs (AMD EPYC).", "Together these used 18 vCPU-minutes."]}}